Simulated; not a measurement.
{"formula": "Hf2TiIn", "space_group": "P4/mmm", "property": "optical response and colour of a metal", "method": {"name": "r²SCAN", "program": "dft", "known_error": "In our tests on 21 metals, its reflectance near 633 nm missed the measured one by 4 percentage points in the median, but by 19 to 28 in copper, TiN and AuAl₂, and in an earlier test by 38 in VN."}, "notes": ["The spectrum is that of independent particles, without local fields or spin–orbit coupling. The free electrons' damping isn't calculated, but taken as 0.1 eV. The transitions between bands are smeared by 0.1 eV, and their lifetimes, which would smooth peaks and dips, are left out.", "A reflectance is a flat surface's at normal incidence, and the colour is that of its mirror reflection in daylight. They and ε are means over polarisations. The film is free-standing and has that mean ε, and the sunlight is AM1.5G. The sphere is far smaller than the wavelength, and a value for a range is a mean over photon energy. The dip is the lowest clear local minimum from 390 to 750 nm, and its place is only rough.", "These are the figures of the magnetic order that is given, and can change much with that order. The plasma energy and colour can be far off if the moments are false.", "The lowest plasmon is taken as the first energy at which ε₁ rises through zero with an ε₂ under 2, or under 5 if that zero is sharp. The strongest peak of energy loss can lie far higher. Over 8 eV ε₁ often grazes zero, so the plasmon can be many eV wide, and another zero could have counted. Its energy hasn't been tested against measurement.", "The remaining notes are on the crystal's structure and ground state.", "r²SCAN can give a metal moments that are too large, or that the real one lacks, and can choose the wrong order."], "structure": {"cell": {"a": 3.502, "c": 6.808}, "sites": [["Hf", "2g", 0, 0, 0.2393], ["Ti", "1c", 0.5, 0.5, 0], ["In", "1d", 0.5, 0.5, 0.5]], "relaxed_in": "r²SCAN", "starting_structure": "a calculated one from the Alexandria database"}, "values": {"unscreened_plasma_energy_of_free_electrons_eV": 2.39, "least_unscreened_plasma_energy_over_polarisations_eV": 1.99, "polarisation_of_plasmon_and_onset": "across c", "lowest_plasmon_eV": 15.58, "interband_onset_eV": null, "reflectance_percent": {"450 nm": 49, "550 nm": 47, "633 nm": 51, "650 nm": 51}, "permittivity_at_633_nm": {"ε1": 4.0, "ε2": 20}, "dip_in_reflectance": {"wavelength_nm": 510, "reflectance_percent": 45}, "interband_ε2": {"0.5 eV": 45, "0.75 eV": 35, "1 eV": 30, "1.25 eV": 30, "1.5 eV": 26, "2 eV": 19, "3 eV": 20, "5 eV": 8.2}, "colour_CIELAB": {"L*": 75, "a*": 5, "b*": -1, "C*": 5}, "sunlight_absorbed_by_an_opaque_piece_percent": 47, "daylight_through_a_10_nm_film_percent": 27, "width_of_hyperbolic_range_eV": 0.0, "absorption_of_a_small_sphere_in_water_um2_per_um3": {"400 to 700 nm": 12, "700 to 1350 nm": 4.7}, "mean_interband_ε2_from_800_to_2500_nm": 32}, "ground_state": {"method": "r²SCAN", "program": "dft", "energy_above_hull_meV_per_atom": 18, "magnetic_order": "antiferromagnetic"}, "notes_on_the_results": {"notes": ["The free electrons' plasma energy is 2.39 eV (2.6 across c and 2.0 along c). The plasmon is given for light polarised across c, where the crystal conducts best. That polarisation's ε₁ first rises through zero at 0.43 eV, but with an ε₂ of 54 that is too damped to count as a plasmon. The lowest zero that is sharp, or has little loss, is the plasmon at 15.58 eV. By axis, the lowest plasmons are: none under 8 eV (a zero at 0.43 eV is too damped) across c and 7.13 eV (a zero at 0.23 eV is too damped) along c.", "Up to 8 eV, the mean ε₂ of the transitions between bands has a local peak of 20 at 3.0 eV. For light polarised across c, the ε₂ of the transitions between bands is already over 1 at 0.3 eV, the lowest energy that is looked at, so no onset is given. A clear window, in which it stays under 1 just above the plasmon, is looked for only where the plasmon lies under 5 eV.", "At 633 nm, depending on the polarisation, it reflects 53% across c and 47% along c, a contrast of 6 points.", "The absorption of a small sphere of it in water has no strong, clear peak between 0.5 and 5 eV, but rises to 65 μm² per μm³ by 5 eV. The sphere's plasmon needs ε₁ near −3.5 and a small ε₂.", "From 7.14 eV to 7.44 eV, ε₁ is negative for one polarisation and positive for another, and that is the widest of several such stretches. But to count as hyperbolic it has to be larger in size than ε₂ in both, and no such range is 0.05 eV wide. Within that stretch it comes nearest at 7.24 eV, where ε is −1.5 + 4.8i across c and 0.59 + 4.2i along c."]}, "run_times": {"this_property": ["r²SCAN single point with independent-particle optics (8 atoms, 1,568 k-points, 392-point k-mesh for the optics, 156 bands, k·p interpolation between the k-points, spin-polarised): 52 s on 16 vCPUs (Intel Xeon)."]}}